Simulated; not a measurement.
{"material": "amorphous Si₄₈Ba₂₉Nb₂₃ oxide", "nominal_atomic_percent": {"Ba": 10.27, "Nb": 8.14, "O": 64.6, "Si": 16.99}, "how_its_cells_were_made": "The learned potential PET-MAD-S 1.6 cooled 6 melts of about 99 atoms (starting temperature 3900 to 4500 K) at 86 to 99 K/ps, with its pressure corrected to DFT's, to 45% of their starting temperature, and then to 300 K in a few ps. VASP, in r²SCAN+rVV10 without spin, then relaxed each glass's atoms and volume at 0 K. Springs kept the hot anions from pairing. So fast a quench leaves more disorder than a real glass has, and the composition may really crystallise or unmix.", "cells": 6, "density": {"method": "The volume that VASP's r²SCAN+rVV10 gave after the learned potential's quench.", "known_error": "It was 4% from the measured density (root mean square) in 45 oxide glasses and dense films.", "g_per_cm3": 3.92}, "thermal_conductivity": {"method": "Calculated by the harmonic theory of Allen and Feldman, in r²SCAN+rVV10 without spin, by our plane-wave PAW DFT code. That relaxed each cell's atoms again at its volume, to 0.003 eV/Å, and found its force constants by perturbation theory, at 500 eV and Γ. They were interpolated to 4×4×4 wavevectors, with the long-ranged forces of the Born charges. A mode's diffusivity sums its couplings to the others by the heat flux, and we gave that sum's delta function a Gaussian's standard deviation of 1.1 to 1.2 meV, which is four spacings of the lower half of the modes. The modes have Bose–Einstein statistics, and the structure is frozen at every temperature. Anharmonicity, the long free paths of sound waves, any electrons' heat and a film's interfaces are left out.", "known_error": "It usually reads low, and it failed its check on films. For about 55 bulk oxide glasses at room temperature, it gave a median 0.8 of the measured value, and 0.65 to 1.1 for eight in ten. About a quarter of those were measured as diffusivities, which we multiplied by our own heat capacities. For 19 oxide and nitride films the median was 0.8 too, but that range was 0.5 to 1.6, and it predicted the changes between one laboratory's films no better than assuming none. In–Zn and In–Ga–Zn oxides read 0.45 to 0.75, and no oxide of Hf or Zr could be checked. Other temperatures are nearly unchecked, and the cold values can be much lower still, as Si₃N₄'s was at 100 K.", "numerical_tests": "In tests on three to fourteen oxide cells each, other k-points, a higher cutoff or HSE06 moved the value at 300 K by under 2%. Twice the atoms moved Al₂O₃'s by 2%, and SiO₂'s by −1 ± 8%. VASP's force constants, with our own sum, agreed within 3% in two cells.", "cautions": ["Some of these results are doubtful; see the notes after them."], "at_300_k_w_per_m_k": 0.534, "its_standard_error_over_the_cells": 0.01, "by_cell_at_300_k_w_per_m_k": {"1": 0.496, "2": 0.52, "3": 0.553, "4": 0.53, "5": 0.544, "6": 0.558}, "thermal_diffusivity_at_300_k_mm2_per_s": 0.292, "by_temperature_w_per_m_k": {"100 K": 0.315, "150 K": 0.401, "200 K": 0.459, "250 K": 0.502, "300 K": 0.534, "400 K": 0.578, "500 K": 0.606, "600 K": 0.624}, "notes_on_the_results": {"cautions": ["In cells 1, 3, 4, 5 and 6, some interpolated modes away from Γ are imaginary, and are left out."]}}, "minimum_thermal_conductivity": {"method": "Cahill and Pohl's formula, for comparison, with the speeds of sound from Voigt's averages of VASP's r²SCAN+rVV10 elastic constants. For those a learned potential proposed how the ions follow a strain.", "known_error": "For about 75 oxides and nitrides, the value at 300 K was a median 1.0 times the measured one, and 0.7 to 1.6 for eight in ten. Such cells' Young's moduli average about a fifth under the measured ones, so the speeds are probably a tenth low.", "longitudinal_and_transverse_speeds_km_per_s": [4.3, 2.34], "at_300_k_w_per_m_k": 0.74, "at_high_temperature_w_per_m_k": 0.8}, "thermodynamics": {"method": "Our harmonic sums over the same r²SCAN+rVV10 modes of our DFT code, at constant volume.", "known_error": "They weren't checked against measurements. They leave out anharmonicity, expansion, the glass transition and the configurational entropy.", "heat_capacity_j_per_g_k": {"100 K": 0.211, "150 K": 0.3, "200 K": 0.368, "250 K": 0.423, "300 K": 0.467, "400 K": 0.53, "500 K": 0.571, "600 K": 0.598}, "vibrational_entropy_at_300_k_j_per_k_and_mole_of_atoms": 19.8, "zero_point_energy_mev_per_atom": 82.0}, "vibrations": {"method": "Our sums over the same harmonic r²SCAN+rVV10 modes and Allen–Feldman diffusivities of our DFT code, with the cells pooled. A participation ratio is 1 where all atoms share a mode's energy equally.", "known_error": "They weren't checked against measurements. In four cells of various glasses, VASP's wavenumbers agreed within about 5 cm⁻¹ (root mean square). So small a cell describes the lowest band poorly, and overstates a localised mode's participation ratio.", "columns": ["per cent of the modes", "their mean diffusivity in mm²/s", "per cent of the conductivity at 300 K", "their mean participation ratio at Γ", "per cent of the infrared intensity at Γ, by the Born charges of every cell"], "by_wavenumber_per_cm": {"0 to 100": [12.8, 0.502, 31.6, 0.19, 1.1], "100 to 200": [15.8, 0.342, 25.9, 0.39, 3.5], "200 to 300": [13.9, 0.254, 15.7, 0.39, 5.4], "300 to 400": [12.6, 0.236, 11.8, 0.35, 7.6], "400 to 500": [10.0, 0.196, 6.7, 0.32, 9.1], "500 to 600": [6.8, 0.138, 2.8, 0.22, 7.4], "600 to 700": [4.0, 0.117, 1.1, 0.15, 6.8], "700 to 800": [5.0, 0.152, 1.4, 0.16, 11.0], "800 to 900": [4.9, 0.107, 0.8, 0.1, 13.0], "900 to 1000": [6.1, 0.145, 1.0, 0.14, 17.1], "1000 to 1100": [6.4, 0.216, 1.2, 0.16, 14.6], "1100 to 1200": [1.6, 0.15, 0.2, 0.07, 3.2], "1200 to 1300": [0.1, 0.017, 0.0, 0.02, 0.1]}}, "dielectric_response": {"method": "Perturbation theory in r²SCAN+rVV10 by our DFT code, on a shifted 2×2×2 mesh, with the ions' part from the harmonic modes at Γ. One soft mode can dominate that part in a cell, so these are medians over every cell.", "known_error": "These weren't themselves checked against measurements. In 356 oxide cells both constants were a median 2% above those of a method in VASP, whose static constant erred by about 25% against measured oxides. That one was 1.6 to 1.8 times too high for five of nine films with much La or Zr, and only 0.4 to 0.6 of the four highest measured constants, those of Nb₂O₅, SrTa₂O₆, LaLuO₃ and a bismuth borate.", "electronic_dielectric_constant": 2.96, "static_dielectric_constant": 12.2, "mean_born_charges_e": {"Ba": 2.74, "Nb": 4.76, "O": -1.91, "Si": 3.29}}, "run_times": ["r²SCAN+rVV10 relaxation, perturbation theory with a field and Allen–Feldman sums in our DFT code, 6 runs (96 to 101 atoms): 426 to 620 s each on 16 vCPUs (AMD EPYC, Intel Xeon)."]}